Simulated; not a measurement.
{"property": "the formation energy and dipole of a step, from a vicinal face", "crystal": "bcc Ta", "terrace": "(110)", "step": "the step along [1-11]", "vicinal_face": "(6 5 -1)", "PBEsol_sizes_ang": {"terraces' width": 14.74, "step's period": 2.84, "step's height": 2.32}, "series": ["The step along [1-11] on Ta(110), by the terraces' width", "The step along [1-11] between (110) terraces, on the (6 5 -1) faces of bcc crystals, by the crystal"], "method": "Plane-wave PAW DFT in VASP 6.6.1, in r²SCAN+rVV10, PBEsol, RPBE and LDA, with the dataset Ta_pv (made for PBE), a cutoff of 400 eV and 0.3 eV of first-order Methfessel–Paxton smearing, from which the energies are extrapolated to none. In rVV10, b is 11.95. PBEsol relaxed the atoms, keeping their symmetry, until no force passed 0.009 eV/Å, with rough real-space projectors and 18 k-points in the whole zone. Each method's energy is a single point on that structure, stretched to the method's own bulk lattice, on 92 k-points in PBEsol and as dense a mesh in the others. Each slab's energy includes a small correction for the truncation of its Ewald sum. The runs have no spin. There is no spin–orbit, zero-point or thermal term. No reconstruction was tried, though some real faces and edges have one.", "definitions": "A vicinal face is a regular staircase of terraces and steps, each one layer high. The step's energy is the face's energy less that of its terraces, for each period or length of step, so it includes the steps' interaction at this spacing. The terraces' part is read from a straight line through the energies of relaxed flat slabs of 3 to 11 layers, whose single points have 1392 k-points, at as many Ta atoms for the area projected on the terrace. That fit, and the mean that gives the terrace's work function, weight the thicker slabs more. The dipole is the fall in the work function from the flat terrace's, times the face's area for each period of step and the vacuum's permittivity, and is positive with its positive end outward. Each slab was cut from the bulk crystal with a centre of inversion, so that its two faces are alike, and no atom is held. Lengths are in Å, and atoms are listed from the outermost in. Neighbours are those within 3.41 Å as cut. An atom's move and the mean change in its distances to them are from the slab as cut. Its d centre is the mean energy of its filled d states, relative to the Fermi level.", "known_errors": "This method missed our check against 13 measured step energies, some of which are free energies at high temperature. r²SCAN+rVV10's median error was 17% (PBEsol 11%, LDA 14%, RPBE 41%), within our mark of 20%, but only 61% of clearly different pairs came in the right order, where we asked for 80%. Its eight values on Cu, Ag, Pt and Pb were all within 20%, and two on TiN(100) within 31%. On Nb(110) it was five times the measured value, whose surface probably held oxygen. Its dipoles were 28% under the measured one on Cu(111), and 76% under on Pt(111). In PBEsol tests, steps' energies on Cu(111), Cu(100), Ru(0001), Mo(110) and Ir(111) stayed within ±1.5% in slabs 16 to 24 Å thick. Al's were up to 17% higher at 18 Å than at 24 Å with a denser k-mesh and wider smearing, and their dipoles were up to 3.5 times as large, or of the other sign. From 24 to 36 Å, four of Al's then stayed within ±3%, though their dipoles still moved by 10 to 28%. One on Ir(110) varied by ±9% from 18 to 30 Å, one on Pb(100) by ±10% from 18 to 24 Å, and one on Pb(111) by ±13% from 18 to 36 Å. On wide terraces of Cu and Ag, a k-mesh 1.7 times as dense each way moved them by 1 to 3%. Relaxing in each method moved those on Cu, Ru, Mo and TiN(100) by at most 0.5%. None of 13 steps found a lower structure when shaken in a cell twice as long.", "step_energy_meV_per_period": {"r²SCAN+rVV10": 547, "PBEsol": 516, "RPBE": 455, "LDA": 519}, "step_energy_meV_per_ang": {"r²SCAN+rVV10": 191.3, "PBEsol": 181.7, "RPBE": 157.3, "LDA": 183.9}, "agreement": "The methods agree on its sign, and their range is 18% of their mean.", "changes_in_PBEsol's_energy_per_period_in_numerical_checks": {"a slab about 13 Å thick in place of 18": "+24 meV (5%)", "a k-mesh about 1.25 times as coarse each way": "-3 meV (0%)", "the two flat slabs of the nearest thicknesses in place of the line through all": "+13 meV (3%)"}, "trial_with_spin": "In r²SCAN+rVV10, on the relaxation's k-mesh and begun with 1 μB on each transition-metal atom, the thinner slab kept up to 0.27 μB on an atom, and changed in energy by -7 meV for each period of step, with its terrace and all that lies beneath.", "vicinal_face's_surface_energy_J_per_m2": {"r²SCAN+rVV10": 2.981, "PBEsol": 2.755, "RPBE": 2.362, "LDA": 2.814}, "vicinal_face's_work_function_eV": {"r²SCAN+rVV10": 4.6, "PBEsol": 4.54, "RPBE": 4.32, "LDA": 4.7}, "step_dipole_debye_per_period": {"r²SCAN+rVV10": 0.406, "PBEsol": 0.345, "RPBE": 0.359, "LDA": 0.316}, "change_in_PBEsol's_dipole_on_the_thinner_slab": "-0.003 debye (1%)", "in_PBEsol": {"missing_neighbours_per_period_beyond_the_terraces'": 2.0, "estimate_from_the_terrace's_energy_and_square_roots_of_neighbour_counts_meV_per_period": 684, "fall_in_the_step's_energy_by_relaxation_meV_per_period": 135, "slab": {"face": "(6 5 -1)", "atoms": {"Ta": 43}, "thickness_in_the_terrace's_layers": 7.8, "cell_ang": [[2.843, 0.0, 0.0], [0.948, 14.922, 0.0], [0.0, 0.0, 29.5]], "upper_face's_atoms_that_lack_neighbours": ["Ta at 2.88 10.71 23.30; 8 neighbours; moved by +0.04 -0.12 -0.20; bonds -3.0%; d centre -1.51 eV", "Ta at 1.86 8.19 22.95; 10 neighbours; moved by -0.03 +0.00 -0.13; bonds -1.7%; d centre -1.61 eV", "Ta at 0.95 5.55 22.55; 10 neighbours; moved by +0.01 +0.01 -0.13; bonds -1.1%; d centre -1.54 eV", "Ta at 2.84 2.92 22.17; 10 neighbours; moved by +0.00 +0.03 -0.08; bonds -1.2%; d centre -1.54 eV", "Ta at 1.93 0.30 21.81; 10 neighbours; moved by +0.04 +0.06 -0.02; bonds -0.8%; d centre -1.52 eV", "Ta at 1.85 12.53 21.48; 12 neighbours; moved by -0.05 +0.01 +0.06; bonds +0.0%; d centre -1.64 eV"]}}, "terrace's_surface_energy_J_per_m2": {"r²SCAN+rVV10": 2.811, "PBEsol": 2.591, "RPBE": 2.223, "LDA": 2.647}, "terrace's_work_function_eV": {"r²SCAN+rVV10": 4.96, "PBEsol": 4.85, "RPBE": 4.62, "LDA": 4.99}, "bulk_lattices_ang": {"r²SCAN+rVV10": {"a": 3.303}, "PBEsol": {"a": 3.282}, "RPBE": {"a": 3.339}, "LDA": {"a": 3.259}}, "doubts": ["Some of these results are doubtful; see the notes after them."], "notes_on_the_results": {"doubts": ["In r²SCAN+rVV10, spin lowers the thinner slab by 7 meV for each period of step, so that method's values, which are without spin, aren't of its lowest state. The other methods weren't tried with spin."]}, "run_times": ["r²SCAN+rVV10 fit of a bulk lattice, in VASP (1 atoms): 131 s on 16 vCPUs (AMD EPYC).", "PBEsol fit of a bulk lattice, in VASP (1 atoms): 31 s on 16 vCPUs (AMD EPYC).", "RPBE fit of a bulk lattice, in VASP (1 atoms): 37 s on 16 vCPUs (AMD EPYC).", "LDA fit of a bulk lattice, in VASP (1 atoms): 33 s on 16 vCPUs (AMD EPYC).", "PBEsol relaxation of a slab, in VASP, 2 runs (31 to 43 atoms): 775 to 1,270 s each on 32 vCPUs (AMD EPYC, Intel Xeon).", "r²SCAN+rVV10 single point of a slab, in VASP, 3 runs (31 to 43 atoms): 369 to 4,170 s each on 32 vCPUs (AMD EPYC).", "PBEsol relaxation of a slab, in VASP, 9 runs (3 to 11 atoms): 57 to 1,126 s each on 16 vCPUs (AMD EPYC, Intel Xeon).", "r²SCAN+rVV10 single point of a slab, in VASP, 9 runs (3 to 11 atoms): 293 to 3,270 s each on 16 vCPUs (AMD EPYC).", "PBEsol single point of a slab, in VASP, 3 runs (31 to 43 atoms): 1,847 to 2,859 s each on 32 vCPUs (AMD EPYC, Intel Xeon).", "PBEsol single point of a slab, in VASP, 9 runs (3 to 11 atoms): 73 to 1,228 s each on 16 vCPUs (AMD EPYC, Intel Xeon).", "RPBE single point of a slab, in VASP (43 atoms): 2,800 s on 32 vCPUs (AMD EPYC).", "RPBE single point of a slab, in VASP, 9 runs (3 to 11 atoms): 98 to 1,059 s each on 16 vCPUs (AMD EPYC, Intel Xeon).", "LDA single point of a slab, in VASP (43 atoms): 2,232 s on 32 vCPUs (AMD EPYC).", "LDA single point of a slab, in VASP, 9 runs (3 to 11 atoms): 97 to 826 s each on 16 vCPUs (AMD EPYC)."]}